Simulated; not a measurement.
{"material": "amorphous Nb₀.₉Si₀.₁O₂.₄₅ on monolayer MoS₂", "family": "amorphous insulators on monolayer channels", "design": {"channel": "MoS2", "host": "Nb", "guest": "Si", "share": 0.1, "nitrogen": 0}, "what": "one periodic stack of amorphous Nb₀.₉Si₀.₁O₂.₄₅ and monolayer MoS₂, with two interfaces", "formula": "Mo12Nb28H8O80S24Si3", "method": "A stack is periodic, with one perfect trigonal prismatic sheet of 12 formula units between the two faces of a film of the insulator. The film was melted and quenched alone by the learned potential PET-MAD, with every mass set to 25 u, and four hydrogens on each face, which extra anions balance (two H₂O in an oxide). Restraints kept it within 21 Å, the anions apart, and each hydrogen on an anion near its face. That potential, with D3's dispersion, laid the sheet on the film and set the stack's height. Then r²SCAN+rVV10 relaxed its atoms for up to about eight steps at Γ, and r²SCAN at one other k-point lined up the sheet and the film's middle by the potentials at their atoms. The insulator's edges are medians over 6 cells of the glass alone, which PET-MAD quenched and r²SCAN relaxed. They are from PBE0 with 1/ε∞ of exact exchange, in one snapshot of PET-MAD's zero-point and 300 K vibrations. The sheet is cut from the 2H crystal, as r²SCAN+rVV10 relaxes that. Its edges are the free sheet's in HSE06, each moved as spin–orbit coupling moves r²SCAN's. The code is our DFT code, but for the crystal, the spin–orbit shifts and the glass's ε∞, which are VASP's.", "check_against_measurements": {"summary": "This method failed its check, against 20 barriers for holes by photoemission on MoS₂ and WS₂ of one or more layers. A change of insulator was 1.31 eV off (root mean square), where 0.5 was allowed and predicting no change gives 1.28. The values were 1.0 eV off, and the worst, one each of TiO₂ and ZnO, 2.5 eV. Three changes of channel on silica were 0.95 eV off, against 0.57. Six conduction edges by internal photoemission were from 0.4 eV too low to 1.4 eV too high. These figures are from before hydrogen was tethered to the anions in the melt. The channel's gap, which the barrier for electrons subtracts, is unchecked, as are the density, the permittivity and the bonds.", "properties": {}}, "caveats": ["The barriers rest on the dipoles of the film's faces, which the potential and the assumed amount of hydrogen set, and the standard errors leave that out. The potential feels no long-range field, and nothing keeps a film unpolarised. So a stack's barriers are for the film's middle, between faces whose own can differ by 2 eV. An insulator that is grown on a sheet may meet it quite differently, and its screening of the sheet's gap isn't included.", "A stack has a gap if r²SCAN gives it over 0.3 eV at its one k-point. The others are averaged in, and the mean is unsound if they are the majority.", "By our own rule, a cell is partly crystallised if its cations' strongest Bragg peak is over half a perfect crystal's. Glassy ones have 0.15 to 0.4 of it, and some lie between.", "The hybrid's gaps of these glasses can miss those of real films by about 2 eV either way. Silica's is 9.9 eV against a measured 8.9 (Afanas'ev and Stesmans, 2000).", "The quick quench leaves defects in some films, such as molecules of water, or silicon with under four anions."], "this_stack": {"electron_barrier_ev": -0.095, "hole_barrier_ev": 3.226, "r2scan_gap_at_one_k_point_ev": 1.391}, "mean_of_all_stacks": {"electron_barrier_ev": 0.365, "hole_barrier_ev": 2.767, "percent_with_a_gap": 100.0}, "partly_crystallised": false, "strongest_bragg_peak_of_the_cations": 0.252, "closest_pair_across_without_hydrogen": {"atoms": "S–O", "angstrom": 2.99}, "hydrogens_on_no_anion": 0, "oxygens_with_two_or_more_hydrogens": 1, "silicons_with_under_four_anions": 0, "quench_ps": 14.7, "structure_from_learned_potential": {"lattice_angstrom": [[11.0, 0.0, 0.0], [-5.5, 9.526, 0.0], [0.0, 0.0, 25.66]], "sites_fractional": [["Mo", 0.1667, 0.6668, 0.0503], ["S", 0.8338, 0.3338, 0.9893], ["S", 0.8331, 0.3343, 0.1099], ["Mo", 0.3338, 0.001, 0.0503], ["S", 0.0012, 0.6679, 0.9895], ["S", 0.9999, 0.6671, 0.1107], ["Mo", 0.1671, 0.1674, 0.0501], ["S", 0.834, 0.834, 0.9899], ["S", 0.834, 0.8344, 0.1109], ["Mo", 0.3334, 0.5007, 0.0505], ["S", 0.9999, 0.1672, 0.9897], ["S", 0.0003, 0.167, 0.1109], ["Mo", 0.4999, 0.8342, 0.0506], ["S", 0.1667, 0.4997, 0.9901], ["S", 0.1664, 0.5006, 0.111], ["Mo", 0.5004, 0.3344, 0.05], ["S", 0.1678, 0.0007, 0.9899], ["S", 0.1673, 0.0018, 0.1106], ["Mo", 0.6672, 0.6676, 0.0502], ["S", 0.3337, 0.335, 0.9897], ["S", 0.3337, 0.3341, 0.1108], ["Mo", 0.8335, 0.0005, 0.0503], ["S", 0.5, 0.6679, 0.9899], ["S", 0.5007, 0.6679, 0.1109], ["Mo", 0.6664, 0.1674, 0.05], ["S", 0.3336, 0.8339, 0.9898], ["S", 0.3329, 0.8342, 0.111], ["Mo", 0.8338, 0.5008, 0.0497], ["S", 0.5, 0.1675, 0.9895], ["S", 0.5003, 0.1683, 0.1107], ["Mo", 0.0007, 0.8342, 0.0505], ["S", 0.667, 0.5012, 0.9895], ["S", 0.6674, 0.5012, 0.1105], ["Mo", 0.0, 0.3334, 0.0503], ["S", 0.6662, 0.0009, 0.9901], ["S", 0.6671, 0.0014, 0.1109], ["Nb", 0.9043, 0.3268, 0.6115], ["Nb", 0.4547, 0.23, 0.4693], ["O", 0.3108, 0.3371, 0.5662], ["Nb", 0.5484, 0.5703, 0.7116], ["O", 0.3061, 0.7936, 0.4562], ["Nb", 0.0733, 0.271, 0.3195], ["O", 0.2281, 0.9284, 0.6947], ["O", 0.0739, 0.9323, 0.776], ["O", 0.9384, 0.1692, 0.3771], ["Si", 0.6515, 0.3518, 0.3741], ["O", 0.7175, 0.2495, 0.5966], ["O", 0.6788, 0.7088, 0.7695], ["O", 0.5444, 0.1191, 0.4867], ["O", 0.2311, 0.4031, 0.6691], ["O", 0.5046, 0.4225, 0.4642], ["O", 0.5051, 0.7636, 0.5245], ["O", 0.4026, 0.9086, 0.5657], ["O", 0.7721, 0.8582, 0.5917], ["Nb", 0.2532, 0.9063, 0.6127], ["O", 0.9684, 0.6685, 0.3727], ["O", 0.3032, 0.7755, 0.6583], ["O", 0.1625, 0.16, 0.3403], ["O", 0.8782, 0.2458, 0.4746], ["O", 0.6781, 0.0259, 0.5528], ["O", 0.8552, 0.3425, 0.2241], ["O", 0.5111, 0.4307, 0.758], ["O", 0.2562, 0.5337, 0.4914], ["O", 0.6732, 0.6572, 0.8779], ["O", 0.2603, 0.5651, 0.5861], ["O", 0.1143, 0.2523, 0.4819], ["O", 0.0517, 0.6267, 0.2616], ["O", 0.9919, 0.4496, 0.5396], ["Nb", 0.657, 0.7795, 0.8397], ["O", 0.131, 0.5525, 0.6987], ["O", 0.9626, 0.6853, 0.7407], ["O", 0.9504, 0.5071, 0.6274], ["O", 0.9583, 0.1951, 0.849], ["O", 0.7888, 0.5952, 0.5977], ["O", 0.5003, 0.26, 0.5483], ["O", 0.1155, 0.4221, 0.7852], ["O", 0.4475, 0.6181, 0.4079], ["O", 0.9292, 0.9986, 0.5117], ["O", 0.9571, 0.7992, 0.5478], ["O", 0.4942, 0.7187, 0.2978], ["Nb", 0.09, 0.3429, 0.7188], ["O", 0.6659, 0.5079, 0.3783], ["O", 0.9168, 0.2742, 0.6821], ["O", 0.6918, 0.7119, 0.4886], ["O", 0.2952, 0.1853, 0.8708], ["O", 0.0086, 0.2101, 0.258], ["O", 0.4321, 0.0978, 0.623], ["O", 0.2, 0.0024, 0.5652], ["Nb", 0.077, 0.9534, 0.5011], ["Nb", 0.1911, 0.0744, 0.7283], ["Nb", 0.84, 0.7032, 0.3398], ["O", 0.3449, 0.4503, 0.8337], ["O", 0.0814, 0.8147, 0.4638], ["Nb", 0.8864, 0.8109, 0.7461], ["Nb", 0.9227, 0.1148, 0.4462], ["O", 0.7018, 0.3346, 0.3178], ["O", 0.0247, 0.0097, 0.8845], ["O", 0.0699, 0.5553, 0.4303], ["O", 0.9555, 0.9224, 0.6871], ["O", 0.1651, 0.7338, 0.5573], ["O", 0.726, 0.7493, 0.382], ["Nb", 0.8847, 0.4537, 0.2825], ["O", 0.2454, 0.1588, 0.6578], ["Nb", 0.5533, 0.1018, 0.5591], ["O", 0.5059, 0.6523, 0.6449], ["O", 0.7359, 0.9692, 0.4547], ["Nb", 0.3244, 0.6098, 0.6552], ["Si", 0.907, 0.0332, 0.854], ["Nb", 0.6023, 0.6067, 0.431], ["O", 0.4735, 0.7415, 0.8343], ["Nb", 0.1753, 0.3717, 0.5376], ["Nb", 0.3973, 0.2664, 0.6139], ["O", 0.5096, 0.4138, 0.6549], ["O", 0.4999, 0.2334, 0.3963], ["O", 0.75, 0.6815, 0.686], ["O", 0.8014, 0.5928, 0.282], ["O", 0.5777, 0.3929, 0.8614], ["O", 0.3426, 0.1742, 0.7691], ["O", 0.2569, 0.7218, 0.3497], ["O", 0.8534, 0.9307, 0.8013], ["Nb", 0.2788, 0.5911, 0.8197], ["Nb", 0.9585, 0.6145, 0.5641], ["O", 0.7546, 0.9486, 0.8825], ["Nb", 0.1465, 0.7251, 0.7189], ["O", 0.2692, 0.111, 0.4744], ["O", 0.0475, 0.7742, 0.6315], ["O", 0.0965, 0.1835, 0.7399], ["Nb", 0.708, 0.885, 0.5236], ["Nb", 0.4115, 0.3286, 0.8249], ["O", 0.2366, 0.7291, 0.7784], ["O", 0.0306, 0.8455, 0.2093], ["Nb", 0.1621, 0.7618, 0.4041], ["O", 0.9821, 0.3983, 0.3238], ["O", 0.4027, 0.6029, 0.7332], ["O", 0.2514, 0.4462, 0.3168], ["O", 0.9732, 0.8954, 0.3253], ["O", 0.1965, 0.9363, 0.3743], ["O", 0.0287, 0.0056, 0.4232], ["O", 0.7637, 0.3598, 0.4168], ["Nb", 0.864, 0.7764, 0.6237], ["O", 0.023, 0.2608, 0.5843], ["Nb", 0.9114, 0.4322, 0.4646], ["Si", 0.0959, 0.0059, 0.3654], ["O", 0.1997, 0.5906, 0.8765], ["Nb", 0.3651, 0.6292, 0.3426], ["Nb", 0.3181, 0.7125, 0.5192], ["O", 0.8507, 0.5437, 0.5005], ["H", 0.0252, 0.9062, 0.235], ["H", 0.0351, 0.7723, 0.2289], ["H", 0.8981, 0.2831, 0.2231], ["H", 0.1365, 0.6723, 0.2822], ["H", 0.1968, 0.112, 0.8756], ["H", 0.0304, 0.2713, 0.8286], ["H", 0.6307, 0.494, 0.8715], ["H", 0.9959, 0.9149, 0.8948]]}, "structure_after_r2scan": {"lattice_angstrom": [[11.0, 0.0, 0.0], [-5.5, 9.526, 0.0], [0.0, 0.0, 25.66]], "sites_fractional": [["Mo", 0.1596, 0.702, 0.0535], ["S", 0.8265, 0.3685, 0.9919], ["S", 0.8252, 0.3697, 0.1131], ["Mo", 0.3266, 0.0355, 0.0533], ["S", 0.9939, 0.7028, 0.9921], ["S", 0.9918, 0.7007, 0.1137], ["Mo", 0.1597, 0.2028, 0.0534], ["S", 0.8283, 0.87, 0.9923], ["S", 0.8264, 0.8683, 0.1141], ["Mo", 0.3265, 0.5358, 0.0535], ["S", 0.9926, 0.2027, 0.9929], ["S", 0.9925, 0.2024, 0.1145], ["Mo", 0.493, 0.869, 0.0532], ["S", 0.1593, 0.5351, 0.9933], ["S", 0.1594, 0.5353, 0.1147], ["Mo", 0.4925, 0.3685, 0.0531], ["S", 0.1604, 0.0361, 0.9928], ["S", 0.16, 0.0362, 0.1141], ["Mo", 0.6599, 0.7024, 0.0527], ["S", 0.3259, 0.3694, 0.9923], ["S", 0.3265, 0.3689, 0.1142], ["Mo", 0.8263, 0.0356, 0.0534], ["S", 0.4928, 0.7026, 0.992], ["S", 0.494, 0.7026, 0.1139], ["Mo", 0.6593, 0.2021, 0.0529], ["S", 0.3261, 0.8686, 0.9925], ["S", 0.3263, 0.8689, 0.1143], ["Mo", 0.826, 0.5356, 0.0524], ["S", 0.4925, 0.2017, 0.9922], ["S", 0.4931, 0.2023, 0.1141], ["Mo", 0.9936, 0.869, 0.0534], ["S", 0.6585, 0.5346, 0.9922], ["S", 0.6598, 0.5358, 0.1136], ["Mo", 0.9926, 0.369, 0.0535], ["S", 0.6596, 0.0354, 0.9924], ["S", 0.6597, 0.036, 0.1141], ["Nb", 0.9068, 0.3147, 0.613], ["Nb", 0.4597, 0.2164, 0.4676], ["O", 0.3124, 0.3236, 0.5664], ["Nb", 0.5494, 0.5564, 0.7095], ["O", 0.3062, 0.778, 0.4576], ["Nb", 0.0779, 0.2565, 0.3183], ["O", 0.2348, 0.914, 0.6946], ["O", 0.0757, 0.9145, 0.7747], ["O", 0.9449, 0.1552, 0.3773], ["Si", 0.6584, 0.3405, 0.3723], ["O", 0.7211, 0.2378, 0.5958], ["O", 0.6799, 0.6872, 0.7694], ["O", 0.5549, 0.1103, 0.4853], ["O", 0.2241, 0.3856, 0.6711], ["O", 0.5125, 0.4083, 0.4631], ["O", 0.5049, 0.7488, 0.5254], ["O", 0.4045, 0.8964, 0.5636], ["O", 0.774, 0.8457, 0.5912], ["Nb", 0.257, 0.8934, 0.6125], ["O", 0.9756, 0.6588, 0.3708], ["O", 0.3028, 0.7583, 0.6563], ["O", 0.1689, 0.1487, 0.3415], ["O", 0.8865, 0.2363, 0.4748], ["O", 0.6809, 0.0113, 0.5527], ["O", 0.8549, 0.3119, 0.2248], ["O", 0.4975, 0.4104, 0.7536], ["O", 0.2529, 0.5162, 0.4907], ["O", 0.6707, 0.6504, 0.8799], ["O", 0.2558, 0.5473, 0.5859], ["O", 0.1175, 0.2328, 0.4824], ["O", 0.0575, 0.5967, 0.2521], ["O", 0.992, 0.4387, 0.5401], ["Nb", 0.6584, 0.7688, 0.8386], ["O", 0.1315, 0.5387, 0.6986], ["O", 0.96, 0.667, 0.7392], ["O", 0.954, 0.4962, 0.6278], ["O", 0.9135, 0.1732, 0.8137], ["O", 0.7925, 0.5838, 0.5991], ["O", 0.4988, 0.2415, 0.5471], ["O", 0.1223, 0.4208, 0.7849], ["O", 0.448, 0.6, 0.4059], ["O", 0.93, 0.9831, 0.5118], ["O", 0.9587, 0.7872, 0.5485], ["O", 0.506, 0.7018, 0.2984], ["Nb", 0.0851, 0.324, 0.7224], ["O", 0.672, 0.4966, 0.3762], ["O", 0.9159, 0.2586, 0.6832], ["O", 0.6902, 0.6972, 0.4879], ["O", 0.2983, 0.1869, 0.8724], ["O", 0.0119, 0.1871, 0.2579], ["O", 0.4374, 0.0827, 0.6225], ["O", 0.2026, 0.9896, 0.5654], ["Nb", 0.0808, 0.9408, 0.5004], ["Nb", 0.1989, 0.0599, 0.7304], ["Nb", 0.8444, 0.6899, 0.3382], ["O", 0.3564, 0.446, 0.8316], ["O", 0.0824, 0.8003, 0.4641], ["Nb", 0.8848, 0.7914, 0.7455], ["Nb", 0.9268, 0.1019, 0.4461], ["O", 0.7119, 0.3263, 0.3163], ["O", 0.0237, 0.0637, 0.8814], ["O", 0.072, 0.5445, 0.4299], ["O", 0.9548, 0.907, 0.687], ["O", 0.1666, 0.7207, 0.5577], ["O", 0.7296, 0.7366, 0.382], ["Nb", 0.8938, 0.4384, 0.2784], ["O", 0.2519, 0.1432, 0.6587], ["Nb", 0.5577, 0.0884, 0.5579], ["O", 0.5002, 0.627, 0.6419], ["O", 0.7385, 0.9567, 0.4547], ["Nb", 0.321, 0.5908, 0.6555], ["Si", 0.8916, 0.0361, 0.8448], ["Nb", 0.6059, 0.5934, 0.4291], ["O", 0.4769, 0.7373, 0.8306], ["Nb", 0.1764, 0.3558, 0.5374], ["Nb", 0.3996, 0.2505, 0.6132], ["O", 0.5159, 0.3982, 0.6522], ["O", 0.5062, 0.2212, 0.3944], ["O", 0.7508, 0.6694, 0.6848], ["O", 0.816, 0.5842, 0.2799], ["O", 0.5898, 0.3885, 0.8569], ["O", 0.3482, 0.1536, 0.7725], ["O", 0.2691, 0.715, 0.3512], ["O", 0.8546, 0.9105, 0.8008], ["Nb", 0.2864, 0.5839, 0.8203], ["Nb", 0.9592, 0.6017, 0.5642], ["O", 0.7446, 0.9482, 0.8755], ["Nb", 0.1461, 0.7106, 0.7187], ["O", 0.2736, 0.0957, 0.4733], ["O", 0.0509, 0.7633, 0.6319], ["O", 0.1099, 0.1733, 0.741], ["Nb", 0.71, 0.8699, 0.5229], ["Nb", 0.4181, 0.3201, 0.8246], ["O", 0.2348, 0.7165, 0.7782], ["O", 0.086, 0.8529, 0.2304], ["Nb", 0.1678, 0.7495, 0.4028], ["O", 0.9861, 0.38, 0.322], ["O", 0.4094, 0.598, 0.7313], ["O", 0.2566, 0.4316, 0.3143], ["O", 0.9726, 0.8844, 0.3275], ["O", 0.2003, 0.9247, 0.3746], ["O", 0.0326, 0.9927, 0.4241], ["O", 0.768, 0.3484, 0.4165], ["Nb", 0.8695, 0.7676, 0.6232], ["O", 0.0231, 0.2483, 0.584], ["Nb", 0.9146, 0.4206, 0.4646], ["Si", 0.0996, 0.9941, 0.3658], ["O", 0.2077, 0.5786, 0.8777], ["Nb", 0.369, 0.614, 0.3403], ["Nb", 0.3181, 0.6954, 0.5201], ["O", 0.8528, 0.5325, 0.5004], ["H", 0.0774, 0.936, 0.2356], ["H", 0.9929, 0.786, 0.2174], ["H", 0.8997, 0.2542, 0.2231], ["H", 0.1097, 0.7004, 0.2526], ["H", 0.1958, 0.1343, 0.8761], ["H", 0.9805, 0.2641, 0.8284], ["H", 0.6368, 0.486, 0.8711], ["H", 0.0009, 0.0179, 0.9149]]}, "definitions": "The barrier for holes is the channel's valence edge less the insulator's, and that for electrons is the insulator's conduction edge less the channel's. By our own rule, the glass's valence edge passes over one filled level for every 20 anions, which in oxides usually puts it 0.2 to 0.7 eV under the highest, and with nitrogen can put it further. Its conduction edge passes over up to as many empty levels that are spread over fewer than ten atoms.", "run_times": ["r²SCAN and HSE06 on the channel in our DFT code, 2 runs (3 to 12 atoms): 8 to 30 s each on 16 vCPUs (AMD EPYC, Intel Xeon).", "melt, quench and vibrations of the glass with PET-MAD, 6 runs (100 atoms): 766 to 1,734 s each on 4 vCPUs (AMD EPYC, Intel Xeon).", "r²SCAN relaxation of the glass in our DFT code, 6 runs (100 atoms): 225 to 1,044 s each on 16 vCPUs (AMD EPYC, Intel Xeon).", "levels of the glass in our DFT code, once with HSE06 and twice with dielectric-dependent PBE0, 6 runs (100 atoms): 267 to 774 s each on 16 vCPUs (AMD EPYC, Intel Xeon).", "melt and quench of the film with PET-MAD, 16 runs (119 atoms): 1,344 to 2,400 s each on 4 vCPUs (AMD EPYC).", "relaxation of the sheet on the film with PET-MAD and D3, 16 runs (155 atoms): 226 to 376 s each on 4 vCPUs (AMD EPYC, Intel Xeon).", "r²SCAN+rVV10 relaxation of the stack in our DFT code, 16 runs (155 atoms): 56 to 129 s each on 16 vCPUs (AMD EPYC, Intel Xeon)."]}